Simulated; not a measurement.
{"conductor": "TiSi2 (C54)", "space_group": "Fddd", "boundary": "(011) twin boundary", "disorientation_deg": 88, "guest": "Ag in place of Ti", "series": ["The resistance that guests add to the (011) twin boundary of TiSi2 (C54)", "The resistance that Ag adds to conductors' grain boundaries"], "method": "Landauer transmission at zero bias between two semi-infinite perfect crystals, from plane-wave PAW DFT in our DFT code, in r²SCAN, PBEsol and LAK (the meta-GGA of Lebeda, Aschebrock and Kümmel), all on one structure. The junction's potential comes from a slab of 98 atoms, with about 15 Å or more of each crystal, k-points that span 38 Å or more, a Gaussian smearing of 0.1 eV and no search for lower electronic states. Each crystal's potential comes from a bulk run of its own. The plane waves fade out smoothly around 420 eV in r²SCAN, 330 eV in PBEsol and 570 eV in LAK. The conductance per area, G, is averaged over the electrons' energies at 300 K, with the atoms at rest, and is summed over 1,418 inequivalent k-points in r²SCAN, which the program refined. With G₁ and G₂ the perfect crystals' ballistic conductances, the specific resistance is 1/G − (1/G₁ + 1/G₂)/2, a formula that takes the arriving electrons' directions to be randomised. 1 fΩ m² is 10⁻¹⁵ Ω m². Those sizes and methods are of the cell with 3.53 guests per nm². The clean boundary has the same cutoffs, in its own repeat.", "structure_found_by": "The clean boundary is flat, ordered and at 0 K. 1,394 trials on interatomic potentials, ranked by the learned potential PET-MAD, proposed its forms, at the crystal's own composition. r²SCAN relaxed the best in a periodic bicrystal, whose boundaries are about 12 Å apart, and this is the lowest that ended soundly, or the simplest that ties with it. It was then set between two perfect crystals at r²SCAN's lattice, which were held at the offset of that bicrystal's grains, and r²SCAN relaxed the 19 Å between them again, in a slab with about 7 Å or more of each. At 0.88 guests per nm², a learned potential proposed the guest's sites, r²SCAN relaxed 2 of them, and the lowest sound one was taken. Each denser cell starts from that site in a smaller repeat, with no new search, so it needn't be the lowest form at its coverage, and whether it would form wasn't calculated. Every cell was relaxed as a bicrystal with guests at one of its two boundaries, whose grains could part and slide, and then between perfect crystals as the clean one was. The guests are an ordered array, and not a random one. The dilute guest had no moment over 0.1 μB, so no cell has spin.", "tests": "On 15 ordered grain boundaries in 11 conductors, 25 Å of each crystal in the slab changed the resistance by at most 0.5%. Relaxing a region about 10 Å thicker around each of those boundaries changed its resistance by at most 2%. As a second code, SIESTA with TBtrans repeated 200 of our smaller ordered boundaries in PBEsol, on the same structures and by the same formula. Of those, 95 had a guest, and 183 were drawn at random. It gave no result on 2 more. Our DFT code's whole resistance differed from SIESTA's by a median 1.3%, and by at most 20%. In seven null tests, in which the guest was the host's own atom in a shaken supercell, the resistance came within 1.5% of the clean boundary's, and our margin for a real change is twice that. Without the refined run, what the guests add in the main method moved by a median 0.2% of the clean boundary's resistance, and by at most 3%, in 51 cells of 19 cases. A null test at copper's coherent twin was then 3.6% off, so without that run the margin is 7% at a boundary that reflects under a tenth.", "lab_check": "We found no usable measurement of what a known amount of an impurity adds to a boundary's resistance. On elemental metals' clean boundaries this method missed its lab check, as in earlier studies, since real polycrystals resisted up to several times as much.", "the_dilute_site": {"about": "In r²SCAN, PBEsol and RPBE, on r²SCAN's structures, scaled to each method's lattice, at a fixed length and at 0 K. A negative energy favours the boundary over the guest's lowest such site in the bulk. In 20 tests, twice the area moved such an energy by about 0.04 eV on average (3 to 6% of the mean size), and by 0.2 eV at most. The lab check above isn't of these energies.", "sort": "in place of Ti", "distance_from_the_boundary's_plane_A": 0.0, "segregation_energy_eV": {"r²SCAN": -0.53, "PBEsol": -0.47, "RPBE": -0.49}}, "by_coverage": [{"guests_per_nm2": 0.88, "guests'_spacing_along_their_rows_and_between_those_A": [11.2, 10.1], "doubts": ["Some of these results are doubtful; see the notes after them."], "results": {"r²SCAN": {"specific_resistance_fOhm_m2": 1.28, "conductance_per_fOhm_m2": 0.3427, "perfect_crystal's_ballistic_conductance_per_fOhm_m2": 0.612, "percent_of_channels_reflected": 44.0, "program's_estimate_of_the_k_sum's_error_in_the_conductance_percent": 0.7}, "PBEsol": {"specific_resistance_fOhm_m2": 1.26, "conductance_per_fOhm_m2": 0.3455, "perfect_crystal's_ballistic_conductance_per_fOhm_m2": 0.611, "percent_of_channels_reflected": 43.5, "program's_estimate_of_the_k_sum's_error_in_the_conductance_percent": 0.7}, "LAK": {"specific_resistance_fOhm_m2": 1.27, "conductance_per_fOhm_m2": 0.3453, "perfect_crystal's_ballistic_conductance_per_fOhm_m2": 0.615, "percent_of_channels_reflected": 43.9, "program's_estimate_of_the_k_sum's_error_in_the_conductance_percent": 0.7}}, "clean_boundary's_specific_resistance_fOhm_m2": {"r²SCAN": 0.827, "PBEsol": 0.783, "LAK": 0.814}, "added_resistance_fOhm_m2": {"r²SCAN": 0.457, "PBEsol": 0.476, "LAK": 0.456}, "added_as_percent_of_the_clean": {"r²SCAN": 55, "PBEsol": 61, "LAK": 56}, "agreement": "All 3 methods with a value have it raise the resistance, by 55% to 61%.", "in_r²SCAN": {"guest's_neighbours_within_1.25_times_its_shortest_bonds_A": {"Si": [2.74, 2.74, 2.76, 2.76, 2.82, 2.82, 2.83, 2.83, 2.88, 2.88], "Ti": [3.09, 3.26, 3.26]}, "widening_over_the_clean_boundary_A": 0.02, "grains'_slide_from_the_start_A": 0.0, "largest_change_in_a_distance_under_3.5_A_from_the_start_A": 0.01, "guest's_Bader_charge_e": -0.16}, "notes_on_the_results": {"doubts": ["In r²SCAN and PBEsol and LAK this cell or the clean one lacks the second, refined self-consistent run, so their difference is less sure."]}}, {"guests_per_nm2": 3.53, "guests'_spacing_along_their_rows_and_between_those_A": [4.8, 5.9], "doubts": ["Some of these results are doubtful; see the notes after them."], "results": {"r²SCAN": {"specific_resistance_fOhm_m2": 3.83, "conductance_per_fOhm_m2": 0.1831, "perfect_crystal's_ballistic_conductance_per_fOhm_m2": 0.612, "percent_of_channels_reflected": 70.1, "program's_estimate_of_the_k_sum's_error_in_the_conductance_percent": 0.8}, "PBEsol": {"specific_resistance_fOhm_m2": 3.75, "conductance_per_fOhm_m2": 0.1858, "perfect_crystal's_ballistic_conductance_per_fOhm_m2": 0.611, "percent_of_channels_reflected": 69.6, "program's_estimate_of_the_k_sum's_error_in_the_conductance_percent": 0.8}, "LAK": {"specific_resistance_fOhm_m2": 3.71, "conductance_per_fOhm_m2": 0.1875, "perfect_crystal's_ballistic_conductance_per_fOhm_m2": 0.616, "percent_of_channels_reflected": 69.5, "program's_estimate_of_the_k_sum's_error_in_the_conductance_percent": 0.8}}, "clean_boundary's_specific_resistance_fOhm_m2": {"r²SCAN": 0.827, "PBEsol": 0.783, "LAK": 0.814}, "added_resistance_fOhm_m2": {"r²SCAN": 3.0, "PBEsol": 2.96, "LAK": 2.9}, "added_as_percent_of_the_clean": {"r²SCAN": 363, "PBEsol": 378, "LAK": 356}, "agreement": "All 3 methods with a value have it raise the resistance, by 356% to 378%.", "in_r²SCAN": {"guest's_neighbours_within_1.25_times_its_shortest_bonds_A": {"Si": [2.74, 2.74, 2.78, 2.78, 2.78, 2.78, 2.82, 2.82, 2.83, 2.83], "Ti": [3.09, 3.27, 3.27, 3.36]}, "widening_over_the_clean_boundary_A": 0.07, "grains'_slide_from_the_start_A": 0.0, "largest_change_in_a_distance_under_3.5_A_from_the_start_A": 0.1, "guest's_Bader_charge_e": -0.14}, "notes_on_the_results": {"doubts": ["In r²SCAN and PBEsol and LAK this cell or the clean one lacks the second, refined self-consistent run, so their difference is less sure."]}}], "the_boundary": {"about": "In r²SCAN, for the clean boundary in the periodic bicrystal. A bond joins unlike atoms within 3.47 Å. An atom is disturbed if its neighbours lie, as a root mean square, over a tenth of the shortest bond from their places in either grain.", "lattice_constants_A": [4.779, 8.228, 8.521], "energy_J_m2": 0.273, "excess_volume_A3_per_A2": 0.12, "repeat's_area_A2": 28.3, "the_boundary's_plane_is": "a mirror", "disturbed_atoms_per_nm2": 35.3, "net_bonds_missing_per_nm2": 0.0, "shortest_distances_A": {"bicrystal": {"Si–Si": 2.31, "Si–Ti": 2.48, "Ti–Ti": 3.18}, "bulk": {"Si–Si": 2.52, "Si–Ti": 2.55, "Ti–Ti": 3.19}}}, "structure_at_3.53_guests_per_nm2": {"guest's_place_among_the_atoms_between_counted_from_0": 19, "repeat_in_the_plane_A": [[4.7789, 0.0, 0.0], [0.0, 5.9227, 0.0]], "lower_crystal": {"fills_the_heights_below_A": 2.531, "vectors_A": [[-4.7789, 0.0, 0.0], [0.0, -5.9227, 0.0], [2.3894, 2.8576, 2.9596]], "atoms_A": [["Ti", 1.793, 4.342, 8.932], ["Ti", 0.598, 4.445, 5.972], ["Si", -0.597, 3.62, 2.051], ["Si", -0.597, 5.478, 3.974], ["Si", 0.598, 2.517, 3.974], ["Si", 0.598, 6.374, 7.97]]}, "atoms_between_A": [["Ti", 1.792, 4.549, 3.015], ["Ti", 2.99, 1.586, 3.015], ["Si", 4.186, 5.476, 3.975], ["Si", 0.595, 2.516, 3.975], ["Si", 2.996, 3.512, 5.005], ["Si", 1.789, 0.55, 5.004], ["Ti", 0.604, 4.444, 5.969], ["Ti", 4.18, 1.481, 5.981], ["Si", 2.988, 5.362, 6.913], ["Si", 1.798, 2.404, 6.926], ["Si", 4.186, 3.417, 7.967], ["Si", 0.601, 0.475, 7.998], ["Ti", 1.796, 4.316, 8.901], ["Ti", 2.975, 1.37, 8.952], ["Si", 4.205, 5.172, 9.826], ["Si", 0.597, 2.29, 9.901], ["Si", 1.787, 0.149, 10.78], ["Si", 3.034, 3.327, 10.834], ["Ti", 0.648, 4.115, 11.981], ["Ag", 4.146, 1.008, 11.981], ["Si", 3.034, 3.327, 13.129], ["Si", 1.786, 0.15, 13.183], ["Si", 0.598, 2.291, 14.062], ["Si", 4.206, 5.172, 14.137], ["Ti", 2.975, 1.37, 15.011], ["Ti", 1.797, 4.317, 15.062], ["Si", 0.601, 0.475, 15.965], ["Si", 4.187, 3.418, 15.996], ["Si", 1.799, 2.405, 17.037], ["Si", 2.989, 5.363, 17.05], ["Ti", 4.181, 1.481, 17.982], ["Ti", 0.605, 4.444, 17.994], ["Si", 2.996, 3.513, 18.958], ["Si", 1.79, 0.55, 18.959], ["Si", 4.187, 5.476, 19.988], ["Si", 0.596, 2.517, 19.988], ["Ti", 2.991, 1.586, 20.948], ["Ti", 1.792, 4.55, 20.948]], "upper_crystal": {"fills_the_heights_above_A": 21.432, "vectors_A": [[4.7789, 0.0, 0.0], [0.0, 5.9227, 0.0], [-2.3894, -2.8576, 2.9596]], "atoms_A": [["Ti", 0.599, 4.446, 17.991], ["Ti", 1.793, 4.342, 15.032], ["Si", 2.988, 5.167, 11.11], ["Si", 2.988, 3.31, 13.034], ["Si", 1.793, 6.271, 13.034], ["Si", 1.793, 2.413, 17.029]]}}, "run_times": ["r²SCAN relaxation between two leads, in our DFT code (66 atoms): 9 s on one H200.", "r²SCAN relaxation of a bicrystal and its third vector, in our DFT code (192 atoms): 137 s on 32 vCPUs (AMD EPYC).", "r²SCAN relaxation of a bicrystal and its third vector, in our DFT code (192 atoms): 12 s on one H200.", "r²SCAN relaxation between two leads, in our DFT code, 2 runs (66 to 264 atoms): 42 to 387 s each on 32 vCPUs (AMD EPYC).", "r²SCAN transmission in our DFT code (392 atoms): 529 s on one H100.", "PBEsol transmission in our DFT code (392 atoms): 467 s on one H100.", "LAK transmission in our DFT code (392 atoms): 749 s on one H100.", "r²SCAN transmission in our DFT code, 2 runs (98 atoms): 950 to 2,408 s each on 32 vCPUs (Intel Xeon).", "PBEsol transmission in our DFT code, 2 runs (98 atoms): 476 to 783 s each on 32 vCPUs (AMD EPYC, Intel Xeon).", "LAK transmission in our DFT code, 2 runs (98 atoms): 1,517 to 1,787 s each on 32 vCPUs (AMD EPYC, Intel Xeon).", "r²SCAN relaxation of a bicrystal and its third vector, in our DFT code, 2 runs (48 atoms): 20 to 37 s each on 16 vCPUs (AMD EPYC)."]}